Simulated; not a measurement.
{"series": "One layer on GaSe-type In₂SSe (S–In–In–Se from the bottom), parallel, on a common lattice", "what_changes": "the upper layer", "about": "These values are gathered from the members' own records, and the series may have further members that aren't given here. A pair of members is compared in the methods that have both. The methods disagree on it if two put it in opposite orders, each by more than any stated margin, and it's otherwise too close to tell if one is within that margin. Signs are counted likewise. A percentage is null where the mean size is within the margin. Agreement between methods doesn't show that they're right.", "quantities": [{"quantity": "the size of the change in the potential's step between the two hollow stackings, in mV", "methods_and_checks": ["Plane-wave PAW DFT in VASP, for free-standing layers with static nuclei, each in its method's own structure. Any values in HSE06 or the RPA are instead single points on the r²SCAN+rVV10 structures. Each layer's type of structure is assumed, and it may never have been made in that form. r²SCAN+rVV10's steps are 10% off measured ones in bilayers and 20% in thicker stacks, for BN and dichalcogenides. It puts MoS₂'s above those of WS₂, MoSe₂ and WSe₂, where the one study of all four puts it lowest. Barriers, binding energies and gaps weren't checked against measurements, and the one wall's width that was is 51% too large. "], "members": [{"member": "GaSe-type In₂SSe (Se–In–In–S from the bottom)", "r²SCAN+rVV10": 12.6, "LDA": 43.1, "HSE06-D3(BJ)": 11.5}, {"member": "GaSe-type In₂SSe (S–In–In–Se from the bottom)", "r²SCAN+rVV10": 22.1, "LDA": 0.8, "HSE06-D3(BJ)": 26.1}], "agreement": {"margin": 1.0, "all methods": {"on_each_member's_sign": {"agree": 1, "disagree": 0, "too_close_to_tell": 1}, "on_each_pair's_order": {"agree": 0, "disagree": 1}}, "LDA against r²SCAN+rVV10": {"on_each_member's_sign": {"agree": 1, "disagree": 0, "too_close_to_tell": 1}, "on_each_pair's_order": {"agree": 0, "disagree": 1}, "mean_difference": 4.6, "mean_absolute_difference_as_percent_of_the_mean_size": 149.3, "mean_absolute_difference_in_changes_between_members_as_percent_of_their_mean_size": 545.3}, "HSE06-D3(BJ) against r²SCAN+rVV10": {"on_each_member's_sign": {"agree": 2, "disagree": 0}, "on_each_pair's_order": {"agree": 1, "disagree": 0}, "mean_difference": 1.45, "mean_absolute_difference_as_percent_of_the_mean_size": 14.7, "mean_absolute_difference_in_changes_between_members_as_percent_of_their_mean_size": 53.7}}}, {"quantity": "the barrier to sliding out of the lower hollow, in meV per cell"}, {"quantity": "the binding energy, in meV/Å²"}, {"quantity": "the spacing in the lower hollow, in Å", "methods_and_checks": ["Plane-wave PAW DFT in VASP, for free-standing layers with static nuclei, each in its method's own structure. Any values in HSE06 or the RPA are instead single points on the r²SCAN+rVV10 structures. Each layer's type of structure is assumed, and it may never have been made in that form. r²SCAN+rVV10's steps are 10% off measured ones in bilayers and 20% in thicker stacks, for BN and dichalcogenides. It puts MoS₂'s above those of WS₂, MoSe₂ and WSe₂, where the one study of all four puts it lowest. Barriers, binding energies and gaps weren't checked against measurements, and the one wall's width that was is 51% too large. "], "members": [{"member": "GaSe-type In₂SSe (Se–In–In–S from the bottom)", "r²SCAN+rVV10": 3.161, "LDA": 2.9}, {"member": "GaSe-type In₂SSe (S–In–In–Se from the bottom)", "r²SCAN+rVV10": 3.068, "LDA": 2.831}], "agreement": {"margin": 0.005, "all methods": {"on_each_member's_sign": {"agree": 2, "disagree": 0}, "on_each_pair's_order": {"agree": 1, "disagree": 0}}, "LDA against r²SCAN+rVV10": {"on_each_member's_sign": {"agree": 2, "disagree": 0}, "on_each_pair's_order": {"agree": 1, "disagree": 0}, "mean_difference": -0.249, "mean_absolute_difference_as_percent_of_the_mean_size": 8.0, "mean_absolute_difference_in_changes_between_members_as_percent_of_their_mean_size": 25.8}}}, {"quantity": "the gap in the hollow that is lower in r²SCAN+rVV10, in eV", "methods_and_checks": ["Plane-wave PAW DFT in VASP, for free-standing layers with static nuclei, each in its method's own structure. Any values in HSE06 or the RPA are instead single points on the r²SCAN+rVV10 structures. Each layer's type of structure is assumed, and it may never have been made in that form. r²SCAN+rVV10's steps are 10% off measured ones in bilayers and 20% in thicker stacks, for BN and dichalcogenides. It puts MoS₂'s above those of WS₂, MoSe₂ and WSe₂, where the one study of all four puts it lowest. Barriers, binding energies and gaps weren't checked against measurements, and the one wall's width that was is 51% too large. "], "members": [{"member": "GaSe-type In₂SSe (Se–In–In–S from the bottom)", "r²SCAN+rVV10": 1.65, "LDA": 1.159, "HSE06": 2.03}, {"member": "GaSe-type In₂SSe (S–In–In–Se from the bottom)", "r²SCAN+rVV10": 1.645, "LDA": 1.191, "HSE06": 2.035}], "agreement": {"margin": 0.02, "all methods": {"on_each_member's_sign": {"agree": 2, "disagree": 0}, "on_each_pair's_order": {"agree": 0, "disagree": 0, "too_close_to_tell": 1}}, "LDA against r²SCAN+rVV10": {"on_each_member's_sign": {"agree": 2, "disagree": 0}, "on_each_pair's_order": {"agree": 0, "disagree": 0, "too_close_to_tell": 1}, "mean_difference": -0.472, "mean_absolute_difference_as_percent_of_the_mean_size": 28.7, "mean_absolute_difference_in_changes_between_members_as_percent_of_their_mean_size": null}, "HSE06 against r²SCAN+rVV10": {"on_each_member's_sign": {"agree": 2, "disagree": 0}, "on_each_pair's_order": {"agree": 0, "disagree": 0, "too_close_to_tell": 1}, "mean_difference": 0.385, "mean_absolute_difference_as_percent_of_the_mean_size": 23.4, "mean_absolute_difference_in_changes_between_members_as_percent_of_their_mean_size": null}}}]}